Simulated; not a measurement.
{"formula": "CsLi(NH2)2", "space_group": "P6_222", "property": "Seebeck coefficient against doping and temperature", "of": {"carriers": "holes"}, "method": {"name": "Boltzmann equation at a constant relaxation time, on HSE06's bands with spin–orbit coupling, as our own script fitted them to its levels and r²SCAN's", "program": "The DFT code and BoltzTraP2 26.3.1", "known_error": "In our only tests with gaps over 1 eV in r²SCAN, on three oxides and TiCoSb, whose gaps reach 2.2 eV, it fell short of all 14 measured coefficients, typically by a third. Our checks add no k-points between the lines that a note describes, so a value can occasionally be off by several times what they show, above all where many bands cross near an edge, as in a supercell."}, "notes": ["Each mass is that of one parabolic band with as many holes and the same conductivity or Seebeck coefficient.", "The values without an axis are for grains of all orientations side by side.", "While one sign of carrier conducts, the coefficient depends on how the relaxation time changes with energy, and not on its length. The second set of values has scattering in proportion to the density of states, which in doped crystals missed measurements by more, nearly always falling short, and sometimes had the wrong sign.", "Doping only moves the Fermi level in the static crystal's bands, which is crude at 10²¹ per cm³. Phonon drag and polarons are left out, and whether the crystal can be so doped or so heated isn't calculated.", "The remaining notes are on the crystal's structure and ground state.", "The gap in r²SCAN is typically 20 to 30% too narrow, by our tests."], "caution": "Some of these results are doubtful; see the notes after them.", "values": {"net_doping_per_cm3": [1e+18, 1e+19, 1e+20, 1e+21], "seebeck_coefficient_microvolt_per_K": {"300 K": [778, 579, 380, 173], "600 K": [795, 596, 397, 192], "900 K": [812, 614, 415, 212]}, "seebeck_coefficient_with_scattering_by_density_of_states_microvolt_per_K": {"300 K": [802, 603, 404, 199], "600 K": [820, 621, 422, 217], "900 K": [826, 628, 429, 224]}, "seebeck_coefficient_by_axis_microvolt_per_K": {"a": {"300 K": [780, 582, 383, 182], "600 K": [812, 614, 415, 212], "900 K": [829, 631, 432, 230]}, "c": {"300 K": [777, 578, 379, 171], "600 K": [789, 590, 391, 184], "900 K": [805, 607, 408, 205]}}, "conductivity_over_relaxation_time_1e18_per_ohm_m_s": {"300 K": [0.0038, 0.038, 0.38, 3.8], "600 K": [0.0032, 0.032, 0.32, 3.1], "900 K": [0.0027, 0.027, 0.27, 2.5]}, "conductivity_over_relaxation_time_by_axis_1e18_per_ohm_m_s": {"a": {"300 K": [0.0014, 0.014, 0.14, 1.4], "600 K": [0.0013, 0.013, 0.13, 1.3], "900 K": [0.0012, 0.012, 0.12, 1.1]}, "c": {"300 K": [0.0086, 0.086, 0.86, 8.6], "600 K": [0.0071, 0.071, 0.7, 6.7], "900 K": [0.0057, 0.057, 0.56, 5.3]}}, "fermi_level_below_the_valence_band_top_eV": {"300 K": [-0.19, -0.13, -0.07, 0.0], "600 K": [-0.4, -0.28, -0.16, -0.03], "900 K": [-0.63, -0.45, -0.27, -0.08]}, "conductivity_mass_in_electron_masses": {"300 K": [7.4, 7.4, 7.4, 7.5], "600 K": [8.8, 8.8, 8.8, 9.2], "900 K": [11, 11, 11, 11]}, "seebeck_mass_in_electron_masses": {"300 K": [9.0, 9.0, 8.9, 7.6], "600 K": [5.2, 5.2, 5.1, 4.5], "900 K": [3.9, 3.9, 3.9, 3.6]}, "highest_power_factor_over_relaxation_time_1e10_W_per_m_K2_s": {"300 K": 11, "600 K": 11, "900 K": 11}, "doping_at_that_power_factor_per_cm3": {"300 K": 8e+20, "600 K": 9e+20, "900 K": 1e+21}, "seebeck_coefficient_at_that_power_factor_microvolt_per_K": {"300 K": 191, "600 K": 199, "900 K": 212}, "gap_of_these_bands_eV": 3.67}, "structure": {"cell": {"a": 6.319, "c": 8.3}, "sites": [["Cs", "3c", 0.5, 0, 0], ["Li", "3b", 0, 0, 0.5], ["N", "6i", 0.1439, 0.2878, 0], ["H", "12k", 0.0957, 0.4039, 0.052]], "relaxed_in": "r²SCAN", "starting_structure": "a calculated one from the Materials Project"}, "ground_state": {"method": "r²SCAN", "program": "dft", "energy_above_hull_meV_per_atom": 0, "magnetic_order": "none"}, "notes_on_the_results": {"notes": ["The holes are so heavy that they may hop rather than move in bands, which the calculation assumes.", "The bands are r²SCAN's, corrected by a fit to HSE06's own levels at 36 k-points. Near the edges the fit misses a point that is left out of it by about 1 meV, on average.", "The bands have a gap of 3.67 eV, against a gap of 2.86 eV in r²SCAN with spin–orbit coupling.", "Within 0.3 eV of their top, the valence bands have maxima at M (one valley), at H (2 valleys, in one spin–orbit branch, 0.16 eV lower), at H (2 valleys, in one spin–orbit branch, 0.18 eV lower), at Γ (one valley, 0.19 eV lower) and further off at other points. Valleys with a barrier of under 15 meV between them count as one. Where the coupling parts the spins, a valley that is named for a point may lie beside it. Where two bands cross, the interpolation can make the crossing look like a valley.", "The sums count the calculated bands' states within 1.2 eV of the band edges, with BoltzTraP2's limit on the Fermi function's argument (fd._FD_XMAX) set to 60. For the second set, our script finds the mean squared velocity at each energy in bins of 0.005 meV, on up to eight randomly shifted k-meshes.", "BoltzTraP2 interpolated the bands from 165 k-points that symmetry leaves distinct, and misses further points near the edges by about 1 meV. The crystal's lattice planes lie up to 8.3 Å apart, so each k-point near a band edge was put on a line of 20 across the zone, at right angles to those planes. As a check, the sums were repeated with lines of half as many, and with a Fourier series that is smoother from one line to the next, each time with other random shifts. That changes the given tables of Seebeck coefficients and conductivities by 2% or less, with a coefficient's size taken as at least 86 μV/K and at most 500.", "The highest power factor is sought among the dopings of 10¹⁷ to 10²¹ per cm³ that give the coefficient the carriers' own sign, and leave the Fermi level within 0.5 eV of the gap. At 900 K it is still rising at one of those limits."]}, "run_times": {"this_property": ["r²SCAN+SOC single point with band energies, 3 runs (24 atoms, 48 k-points): from 10 s (bands at 6 k-points) to 23 s (bands at 63 k-points) on 16 vCPUs (Intel Xeon), summing to 50 s.", "Gaussian-process model of a hybrid's correction to the bands, 3 runs: 1 to 2 s each on 4 vCPUs, summing to 4 s.", "HSE06+SOC single point with band energies, 2 runs (24 atoms, 3×3×3 k-mesh, light settings): 3.3 min (bands at 12 k-points) and 6.0 min (bands at 18 k-points) on 16 vCPUs (Intel Xeon).", "r²SCAN+SOC single point with band energies (24 atoms, 48 k-points, bands at 127 k-points): 2.0 min on 16 vCPUs (Intel Xeon).", "BoltzTraP2, band interpolation and Boltzmann transport, 3 runs (24 atoms, 16 bands): from 34 s (165 irreducible k-points) to 39 s (90 irreducible k-points) on 4 vCPUs (AMD EPYC), summing to 1.9 min.", "BoltzTraP2, band interpolation and search for valleys (24 atoms, 16 bands, 44 irreducible k-points): 5 s on 4 vCPUs (AMD EPYC).", "Together these used 3.4 vCPU-hours."]}}